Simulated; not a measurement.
{"title": "The residual resistivity of Al (fcc) with Re on sites of Al, 12.0 for each 100 of all its sites", "composition, at.%": {"Al": 88.0, "Re": 12.0}, "the perfect crystal": "Al (fcc), Fm-3m (225)", "series": ["The residual resistivity of Al (fcc) with Re on sites of Al", "The residual resistivity of Al (fcc) with defects, about 12 for each 100 of all the crystal's sites", "The residual resistivity of metals with Re on sites of the host, about 12 for each 100 of all the crystal's sites"], "method": "The Kubo–Greenwood formula, summed by our own script on the levels and velocities of plane-wave PAW DFT in VASP 6.6.1, in r²SCAN, PBEsol and LDA, all on structures that PBEsol relaxed at 400 eV on 2×2×2 k-points. Each method has one self-consistent run on each cell, on 8 other inequivalent k-points, at 400 eV, with a Gaussian smearing of 0.1 eV and the PBE PAW datasets Al and Re. The runs have no spin, and no moments were tried. A periodic cell conducts perfectly by itself, so each one's conductivity, as a mean over directions, was summed with an added scattering rate η of 0.1 to 0.5 eV (a Lorentzian's half width), and fitted to 1/(ρ + aη) + cη. The result is the cells' mean ρ, and the extrapolation is our own. The atoms are at rest, so it leaves out phonons, as well as grain boundaries, surfaces, spin–orbit coupling and localisation beyond the cell.", "structures found by": "Three supercells of different shapes each had 208 Al sites. In each, 25 random Al atoms were replaced by Re. Each cell was shaken and relaxed on the learned potential PET-MAD, and PBEsol then relaxed its atoms and its cell. The disorder is frozen in, and wasn't annealed. We didn't calculate whether the crystal would hold so much, or would hold it in this form, so a real film may instead have other defects, clusters or a second phase.", "our tests": "We compared about 680 of our results with about 3 defects for each 100 sites, in PBEsol, with the dilute limit by another method and program, which they needn't match exactly. In hosts with ample carriers, about 530 defects with no spin gave a median of 0.99 times that limit, with four fifths between 0.78 and 1.22 times, and all between 0.3 and 2.5. Another 70 weak scatterers, whose limit is under 5 µΩ·cm, gave 0.8 to 2.3 times, and 34 that were run with spin 0.2 to 1.9. In semimetals and other hosts with few carriers, 46 gave 0.1 to 3.3 times. That leaves out the cases that we call unresolved and ten whose guests lay in another place, and no larger amount was compared. The functionals share these errors, so their spread is no bound on them.", "lab check": "This method narrowly passed its lab check on crystals. r²SCAN (or PBEsol, for three with moments) was off by a factor of 1.32 on average, where our limit for passing is 1.35, against the measured residual resistivities of 21 crystals with 2 to 26% of vacancies or solutes. It gave 0.6 to 1.3 times the measured value, but 3.5 times for one nitride whose perfect crystal is unstable. It put in the right order all ten pairs that differ only in amount, and whose measured values differ by over 20%. None had interstitials or exchanged atoms, and none was of NiAl, TiN, Ru, Mo, Rh or Ir.", "results": {"r²SCAN": {"the residual resistivity, in µΩ·cm": 93.9, "the same from each cell alone, µΩ·cm": [90.3, 97.4, 94.0], "the same from η of 0.2 to 0.6 eV, µΩ·cm": 95.2, "the same for the perfect crystal, which should give zero, µΩ·cm": 0.0, "states at the Fermi level, per eV and atom": 0.38, "the perfect crystal's states there": 0.41}, "PBEsol": {"the residual resistivity, in µΩ·cm": 92.6, "the same from each cell alone, µΩ·cm": [89.0, 96.5, 92.1], "the same from η of 0.2 to 0.6 eV, µΩ·cm": 93.6, "the same for the perfect crystal, which should give zero, µΩ·cm": 0.1, "states at the Fermi level, per eV and atom": 0.4, "the perfect crystal's states there": 0.43}, "LDA": {"the residual resistivity, in µΩ·cm": 92.2, "the same from each cell alone, µΩ·cm": [88.7, 96.3, 91.6], "the same from η of 0.2 to 0.6 eV, µΩ·cm": 93.2, "the same for the perfect crystal, which should give zero, µΩ·cm": 0.1, "states at the Fermi level, per eV and atom": 0.4, "the perfect crystal's states there": 0.42}}, "the methods' range, as % of their mean": 2, "the resistivity over the number of defects for each 100 of all the sites, µΩ·cm": {"r²SCAN": 7.8, "PBEsol": 7.7, "LDA": 7.7}, "each element's rough share of the states at the Fermi level within the atoms' spheres, in r²SCAN, %": {"Al": 38, "Re": 62}, "the relaxed cells, in PBEsol": {"density, g/cm³": 4.98, "the perfect crystal's density, g/cm³": 2.76, "swelling over the perfect crystal with as many sites, % by volume (unsure by 0.5 points or more)": -5.0, "the largest principal strain of any cell against the perfect crystal, at equal volumes, % (unsure by up to 2 points)": 0.7, "rms move of the atoms from their sites, Å": 0.13, "shortest and typical distance from an atom of the first element to the nearest of the second, Å": {"Re–Re": [2.56, 3.08], "Re–Al": [2.56, 2.64], "Al–Al": [2.54, 2.71]}}, "the first cell": {"vectors, Å": [[3.962, -9.926, 9.884], [3.895, -7.91, -11.803], [13.799, 5.964, 0.034]], "atoms, Å": [["Al", 17.67, -3.91, -9.85], ["Al", 17.84, -5.85, -7.81], ["Al", 17.75, -7.77, -5.82], ["Al", 15.86, -11.87, -3.99], ["Al", 17.79, -9.94, -3.83], ["Al", 19.68, -7.92, -3.74], ["Al", 17.62, -11.87, -1.83], ["Al", 11.92, -5.92, -9.89], ["Al", 13.5, -3.82, -9.9], ["Al", 15.66, -1.99, -9.81], ["Al", 9.78, -9.91, -7.82], ["Al", 11.84, -7.97, -7.83], ["Al", 13.74, -5.83, -7.86], ["Al", 15.77, -3.88, -7.81], ["Al", 9.76, -11.85, -5.87], ["Al", 11.82, -9.91, -5.8], ["Al", 13.78, -7.85, -5.82], ["Al", 15.76, -5.83, -5.94], ["Al", 18.07, -3.91, -5.93], ["Al", 9.75, -13.94, -3.91], ["Al", 11.82, -12.0, -3.79], ["Al", 13.88, -9.93, -3.85], ["Al", 15.8, -7.81, -3.89], ["Al", 17.79, -5.87, -3.81], ["Al", 9.92, -15.81, -1.8], ["Al", 11.81, -13.92, -1.69], ["Al", 13.92, -12.0, -1.87], ["Al", 15.75, -9.93, -1.88], ["Al", 17.69, -7.91, -1.89], ["Al", 17.68, -9.93, 0.06], ["Al", 19.62, -7.96, -0.02], ["Al", 5.92, -7.93, -9.89], ["Al", 10.14, -3.93, -9.86], ["Al", 7.73, -7.89, -7.91], ["Al", 9.87, -5.93, -7.98], ["Al", 13.59, -2.0, -7.88], ["Al", 15.72, 0.08, -7.77], ["Al", 7.49, -9.85, -6.03], ["Al", 9.78, -7.94, -5.91], ["Al", 11.76, -5.94, -5.87], ["Al", 13.7, -3.93, -5.87], ["Al", 15.76, -2.0, -5.89], ["Al", 7.8, -11.86, -3.86], ["Al", 9.72, -9.94, -3.91], ["Al", 11.83, -7.96, -3.8], ["Al", 13.78, -5.85, -3.84], ["Al", 15.83, -3.92, -3.9], ["Al", 7.81, -13.98, -1.87], ["Al", 9.76, -11.93, -1.87], ["Al", 11.86, -9.98, -1.89], ["Al", 13.88, -7.88, -1.93], ["Al", 17.71, -3.89, -1.89], ["Al", 7.8, -15.85, 0.05], ["Al", 11.75, -11.89, 0.07], ["Al", 13.86, -9.91, 0.02], ["Al", 15.73, -7.84, 0.03], ["Al", 17.69, -5.95, 0.0], ["Al", 13.88, -11.95, 1.99], ["Al", 15.68, -9.92, 2.09], ["Al", 17.72, -7.96, 2.09], ["Al", 4.04, -7.9, -7.85], ["Al", 5.95, -5.87, -8.03], ["Al", 7.82, -4.02, -8.09], ["Al", 7.84, -5.92, -5.87], ["Al", 9.82, -4.04, -5.96], ["Al", 11.67, -2.02, -5.83], ["Al", 13.78, 0.0, -5.88], ["Al", 5.96, -9.92, -3.86], ["Al", 7.79, -7.92, -3.92], ["Al", 9.83, -5.94, -3.85], ["Al", 11.71, -3.93, -3.76], ["Al", 13.73, -1.95, -3.85], ["Al", 15.76, 0.03, -3.94], ["Al", 5.98, -11.8, -1.84], ["Al", 9.8, -8.03, -1.96], ["Al", 11.74, -5.92, -1.89], ["Al", 13.88, -3.92, -1.91], ["Al", 15.86, -1.88, -1.91], ["Al", 7.86, -11.91, 0.01], ["Al", 9.77, -9.91, 0.02], ["Al", 11.81, -7.94, 0.01], ["Al", 13.84, -5.89, -0.02], ["Al", 15.84, -3.92, -0.02], ["Al", 7.86, -13.91, 2.03], ["Al", 9.8, -11.94, 1.99], ["Al", 11.88, -9.93, 2.07], ["Al", 13.76, -7.92, 2.1], ["Al", 15.77, -5.93, 2.09], ["Al", 17.76, -3.94, 1.91], ["Al", 15.61, -7.98, 4.05], ["Al", 17.75, -5.99, 4.04], ["Al", 4.0, -5.87, -5.87], ["Al", 6.01, -3.98, -5.87], ["Al", 7.9, -1.99, -5.92], ["Al", 4.04, -7.88, -4.02], ["Al", 7.87, -3.97, -3.78], ["Al", 9.73, -1.98, -3.82], ["Al", 11.67, -0.02, -3.9], ["Al", 13.76, 1.89, -3.93], ["Al", 5.93, -7.91, -1.92], ["Al", 7.8, -5.85, -1.96], ["Al", 11.55, -1.93, -1.86], ["Al", 13.78, 0.04, -1.85], ["Al", 5.91, -9.83, -0.05], ["Al", 7.9, -7.94, -0.05], ["Al", 9.79, -5.95, -0.04], ["Al", 11.7, -3.93, -0.04], ["Al", 13.76, -1.96, -0.04], ["Al", 15.85, 0.0, 0.03], ["Al", 5.9, -11.93, 2.06], ["Al", 7.86, -9.89, 2.06], ["Al", 9.88, -7.98, 2.03], ["Al", 11.79, -5.97, 2.02], ["Al", 13.8, -3.96, 1.93], ["Al", 15.83, -2.0, 1.96], ["Al", 7.89, -11.98, 4.05], ["Al", 9.86, -9.9, 4.09], ["Al", 11.81, -7.96, 4.22], ["Al", 13.75, -5.84, 4.12], ["Al", 15.84, -3.98, 3.98], ["Al", 13.75, -7.92, 5.99], ["Al", 15.76, -5.96, 5.92], ["Al", 4.01, -4.04, -3.92], ["Al", 5.98, -2.03, -3.84], ["Al", 7.88, -0.04, -3.82], ["Al", 4.05, -5.95, -1.97], ["Al", 11.73, 2.06, -1.95], ["Al", 13.68, 4.05, -1.94], ["Al", 5.9, -5.9, 0.0], ["Al", 7.95, -3.86, -0.09], ["Al", 11.64, 0.01, -0.03], ["Al", 13.65, 2.11, 0.0], ["Al", 5.84, -7.94, 1.96], ["Al", 7.9, -5.99, 2.0], ["Al", 9.88, -3.99, 2.06], ["Al", 11.85, -1.99, 2.01], ["Al", 13.8, 0.06, 1.95], ["Al", 5.83, -9.89, 4.03], ["Al", 7.89, -7.96, 4.08], ["Al", 9.96, -6.06, 4.21], ["Al", 11.91, -3.98, 4.17], ["Al", 13.88, -1.98, 4.03], ["Al", 15.77, -0.01, 4.02], ["Al", 5.81, -11.92, 5.93], ["Al", 7.9, -9.94, 5.98], ["Al", 15.84, -1.98, 5.98], ["Al", 11.86, -7.9, 7.81], ["Al", 13.87, -5.78, 7.82], ["Al", 15.77, -3.96, 7.98], ["Al", 1.9, -3.94, -1.93], ["Al", 3.93, -2.0, -2.04], ["Al", 5.95, 0.04, -1.96], ["Al", 3.96, -3.89, -0.05], ["Al", 5.98, -1.98, -0.07], ["Al", 8.02, -0.13, -0.11], ["Al", 9.8, 2.12, -0.14], ["Al", 3.96, -5.95, 1.97], ["Al", 5.95, -3.97, 2.03], ["Al", 7.96, -2.04, 2.0], ["Al", 9.88, -0.02, 2.02], ["Al", 11.69, 2.14, 1.89], ["Al", 3.9, -8.0, 4.04], ["Al", 5.86, -5.99, 4.01], ["Al", 7.96, -4.04, 4.03], ["Al", 9.96, -2.02, 4.12], ["Al", 11.88, 0.05, 3.98], ["Al", 5.74, -8.03, 5.96], ["Al", 7.87, -6.01, 5.96], ["Al", 9.91, -4.0, 6.03], ["Al", 11.99, -1.95, 5.99], ["Al", 5.81, -9.9, 7.86], ["Al", 7.86, -7.93, 7.86], ["Al", 9.94, -6.04, 7.85], ["Al", 2.01, -1.91, -0.1], ["Al", 4.03, 0.04, 0.01], ["Al", 6.06, 2.03, 0.06], ["Al", 1.94, -3.93, 1.87], ["Al", 3.94, -2.03, 1.99], ["Al", 5.97, -0.03, 1.97], ["Al", 3.76, -3.92, 4.02], ["Al", 3.88, -5.9, 5.97], ["Al", 3.85, -8.01, 7.96], ["Al", 21.61, -11.84, -1.83], ["Re", 15.8, -13.83, -2.2], ["Re", 19.65, -10.0, -1.86], ["Re", 15.74, -11.73, 0.08], ["Re", 8.0, -6.03, -9.86], ["Re", 5.85, -9.91, -8.11], ["Re", 11.79, -4.07, -7.75], ["Re", 5.9, -11.99, -5.74], ["Re", 15.75, -5.85, -2.0], ["Re", 9.69, -13.83, 0.02], ["Re", 5.92, -7.71, -5.92], ["Re", 7.89, -9.9, -1.96], ["Re", 13.71, -9.97, 4.04], ["Re", 5.95, -5.92, -3.88], ["Re", 9.84, -4.07, -1.94], ["Re", 17.58, -4.05, 5.98], ["Re", 1.96, -3.96, -5.83], ["Re", 5.82, -3.91, -1.9], ["Re", 7.87, -2.0, -1.97], ["Re", 9.84, 0.16, -1.98], ["Re", 3.98, -7.86, 0.0], ["Re", 9.88, -2.0, 0.23], ["Re", 9.73, -8.04, 6.01], ["Re", 11.9, -5.9, 6.04], ["Re", 14.08, -3.84, 5.93], ["Re", 11.76, 4.1, 0.0]]}, "run_times": ["relaxations with the learned potential PET-MAD, and not DFT, 4 runs (208 atoms): 49 to 80 s each on 4 vCPUs (AMD EPYC).", "PBEsol relaxation, in VASP, 4 runs (208 atoms): 243 to 1,419 s each on 32 vCPUs (AMD EPYC).", "r²SCAN single point with optical matrix elements, in VASP, 6 runs (208 atoms): 614 to 2,426 s each on 32 vCPUs (AMD EPYC).", "PBEsol single point with optical matrix elements, in VASP, 6 runs (208 atoms): 307 to 1,577 s each on 32 vCPUs (AMD EPYC, Intel Xeon).", "LDA single point with optical matrix elements, in VASP, 6 runs (208 atoms): 200 to 2,911 s each on 32 vCPUs (AMD EPYC, Intel Xeon)."]}